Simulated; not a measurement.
{"series": "Ions by the loss of X from ZrF2X2, in the gas", "what_changes": "the ligand X", "about": "These values are gathered from the members' own records, and the series may have further members that aren't given here. A pair of members is compared in the methods that have both. The methods disagree on it if two put it in opposite orders, each by more than any stated margin, and it's otherwise too close to tell if one is within that margin. Signs are counted likewise. A percentage is null where the mean size is within the margin. Agreement between methods doesn't show that they're right.", "quantities": [{"quantity": "the threshold at 0 K of dissociative attachment, with the electron on what is lost, in eV", "methods_and_checks": ["A threshold is the least energy that an electron has to bring for the parts at rest, with no barrier or resonance calculated, and a negative one means that the step gives out energy. Single points in PySCF, in a triple-zeta basis with diffuse functions (quadruple zeta for CCSD(T)), on ωB97X-D3(BJ) structures, with a shared spin–orbit shift and, unless the value is vertical, zero-point energy. A member may never have been made. Each ion has the lowest form that any start reached. Other isomers weren't searched for, and may lie lower. Thresholds of attachment aren't checked against measurements."], "members": [{"member": "e⁻ + ZrH2F2 → ZrHF2 + H⁻ (X = H)", "ωB97M-V": 2.39, "PBE0-D3(BJ)": 2.43, "r²SCAN-D4": 2.38, "B2GP-PLYP-D3(BJ)": 2.55, "CCSD(T)": 2.43}, {"member": "e⁻ + ZrF2Cl2 → ZrF2Cl + Cl⁻ (X = Cl)", "ωB97M-V": 1.41, "PBE0-D3(BJ)": 1.45, "r²SCAN-D4": 1.48, "B2GP-PLYP-D3(BJ)": 1.52, "CCSD(T)": 1.48}, {"member": "e⁻ + ZrF2(NMe2)2 → ZrF2(NMe2) + NMe2⁻ (X = NMe2, dimethylamido)", "ωB97M-V": 3.28, "PBE0-D3(BJ)": 3.22, "r²SCAN-D4": 3.12, "B2GP-PLYP-D3(BJ)": 3.38}, {"member": "e⁻ + ZrF2(OH)2 → ZrF2(OH) + OH⁻ (X = OH, hydroxo)", "ωB97M-V": 3.78, "PBE0-D3(BJ)": 3.76, "r²SCAN-D4": 3.75, "B2GP-PLYP-D3(BJ)": 3.77, "CCSD(T)": 3.76}], "agreement": {"margin": 0.05, "all methods": {"on_each_member's_sign": {"agree": 4, "disagree": 0}, "on_each_pair's_order": {"agree": 6, "disagree": 0}}, "PBE0-D3(BJ) against ωB97M-V": {"on_each_member's_sign": {"agree": 4, "disagree": 0}, "on_each_pair's_order": {"agree": 6, "disagree": 0}, "mean_difference": 0.0, "mean_absolute_difference_as_percent_of_the_mean_size": 1.5, "mean_absolute_difference_in_changes_between_members_as_percent_of_their_mean_size": 4.5}, "r²SCAN-D4 against ωB97M-V": {"on_each_member's_sign": {"agree": 4, "disagree": 0}, "on_each_pair's_order": {"agree": 6, "disagree": 0}, "mean_difference": -0.0325, "mean_absolute_difference_as_percent_of_the_mean_size": 2.5, "mean_absolute_difference_in_changes_between_members_as_percent_of_their_mean_size": 8.9}, "B2GP-PLYP-D3(BJ) against ωB97M-V": {"on_each_member's_sign": {"agree": 4, "disagree": 0}, "on_each_pair's_order": {"agree": 6, "disagree": 0}, "mean_difference": 0.09, "mean_absolute_difference_as_percent_of_the_mean_size": 3.5, "mean_absolute_difference_in_changes_between_members_as_percent_of_their_mean_size": 6.5}, "CCSD(T) against ωB97M-V": {"on_each_member's_sign": {"agree": 3, "disagree": 0}, "on_each_pair's_order": {"agree": 3, "disagree": 0}, "mean_difference": 0.03, "mean_absolute_difference_as_percent_of_the_mean_size": 1.7, "mean_absolute_difference_in_changes_between_members_as_percent_of_their_mean_size": 3.8}}}, {"quantity": "the threshold at 0 K of dissociative ionisation, in eV", "methods_and_checks": ["A threshold is the least energy that an electron has to bring for the parts at rest, with no barrier or resonance calculated, and a negative one means that the step gives out energy. Single points in PySCF, in a triple-zeta basis with diffuse functions (quadruple zeta for CCSD(T)), on ωB97X-D3(BJ) structures, with a shared spin–orbit shift and, unless the value is vertical, zero-point energy. A member may never have been made. Each ion has the lowest form that any start reached. Other isomers weren't searched for, and may lie lower. The check that follows covers only the members that are marked as within it. On 16 measured thresholds of dissociative ionisation (of halomethanes, three hydrides and three carbonyls), ωB97M-V is off by a mean of 0.25 eV (2.1%), which passes the limit of 3% that was set beforehand, as do its trends."], "members": [{"member": "e⁻ + ZrH2F2 → ZrHF2⁺ + H + 2 e⁻ (X = H)", "ωB97M-V": 10.84, "PBE0-D3(BJ)": 10.73, "r²SCAN-D4": 10.73, "B2GP-PLYP-D3(BJ)": 10.79, "CCSD(T)": 10.87}, {"member": "e⁻ + ZrF2Cl2 → ZrF2Cl⁺ + Cl + 2 e⁻ (X = Cl)", "ωB97M-V": 12.9, "PBE0-D3(BJ)": 12.87, "r²SCAN-D4": 12.9, "B2GP-PLYP-D3(BJ)": 12.96, "CCSD(T)": 12.95}, {"member": "e⁻ + ZrF2(NMe2)2 → ZrF2(NMe2)⁺ + NMe2 + 2 e⁻ (X = NMe2, dimethylamido)", "ωB97M-V": 10.4, "PBE0-D3(BJ)": 10.3, "r²SCAN-D4": 10.19, "B2GP-PLYP-D3(BJ)": 10.49}, {"member": "e⁻ + ZrF2(OH)2 → ZrF2(OH)⁺ + OH + 2 e⁻ (X = OH, hydroxo)", "ωB97M-V": 12.79, "PBE0-D3(BJ)": 12.66, "r²SCAN-D4": 12.65, "B2GP-PLYP-D3(BJ)": 12.86, "CCSD(T)": 12.9}], "agreement": {"margin": 0.05, "all methods": {"on_each_member's_sign": {"agree": 4, "disagree": 0}, "on_each_pair's_order": {"agree": 5, "disagree": 0, "too_close_to_tell": 1}}, "PBE0-D3(BJ) against ωB97M-V": {"on_each_member's_sign": {"agree": 4, "disagree": 0}, "on_each_pair's_order": {"agree": 6, "disagree": 0}, "mean_difference": -0.0925, "mean_absolute_difference_as_percent_of_the_mean_size": 0.8, "mean_absolute_difference_in_changes_between_members_as_percent_of_their_mean_size": 3.3}, "r²SCAN-D4 against ωB97M-V": {"on_each_member's_sign": {"agree": 4, "disagree": 0}, "on_each_pair's_order": {"agree": 6, "disagree": 0}, "mean_difference": -0.115, "mean_absolute_difference_as_percent_of_the_mean_size": 1.0, "mean_absolute_difference_in_changes_between_members_as_percent_of_their_mean_size": 7.0}, "B2GP-PLYP-D3(BJ) against ωB97M-V": {"on_each_member's_sign": {"agree": 4, "disagree": 0}, "on_each_pair's_order": {"agree": 6, "disagree": 0}, "mean_difference": 0.0425, "mean_absolute_difference_as_percent_of_the_mean_size": 0.6, "mean_absolute_difference_in_changes_between_members_as_percent_of_their_mean_size": 4.6}, "CCSD(T) against ωB97M-V": {"on_each_member's_sign": {"agree": 3, "disagree": 0}, "on_each_pair's_order": {"agree": 2, "disagree": 0, "too_close_to_tell": 1}, "mean_difference": 0.0633, "mean_absolute_difference_as_percent_of_the_mean_size": 0.5, "mean_absolute_difference_in_changes_between_members_as_percent_of_their_mean_size": 3.9}}}, {"quantity": "the threshold at 0 K of dissociative attachment, with the electron on what remains, in eV", "methods_and_checks": ["A threshold is the least energy that an electron has to bring for the parts at rest, with no barrier or resonance calculated, and a negative one means that the step gives out energy. Single points in PySCF, in a triple-zeta basis with diffuse functions (quadruple zeta for CCSD(T)), on ωB97X-D3(BJ) structures, with a shared spin–orbit shift and, unless the value is vertical, zero-point energy. A member may never have been made. Each ion has the lowest form that any start reached. Other isomers weren't searched for, and may lie lower. Thresholds of attachment aren't checked against measurements."], "members": [{"member": "e⁻ + ZrH2F2 → ZrHF2⁻ + H (X = H)", "ωB97M-V": 2.33, "PBE0-D3(BJ)": 2.21, "r²SCAN-D4": 2.2, "B2GP-PLYP-D3(BJ)": 2.25, "CCSD(T)": 2.22}, {"member": "e⁻ + ZrF2Cl2 → ZrF2Cl⁻ + Cl (X = Cl)", "ωB97M-V": 3.85, "PBE0-D3(BJ)": 3.96, "r²SCAN-D4": 4.12, "B2GP-PLYP-D3(BJ)": 3.89, "CCSD(T)": 3.76}, {"member": "e⁻ + ZrF2(NMe2)2 → ZrF2(NMe2)⁻ + NMe2 (X = NMe2, dimethylamido)", "ωB97M-V": 3.17, "PBE0-D3(BJ)": 3.14, "r²SCAN-D4": 3.09, "B2GP-PLYP-D3(BJ)": 3.24}, {"member": "e⁻ + ZrF2(OH)2 → ZrF2(OH)⁻ + OH (X = OH, hydroxo)", "ωB97M-V": 4.76, "PBE0-D3(BJ)": 4.69, "r²SCAN-D4": 4.76, "B2GP-PLYP-D3(BJ)": 4.76, "CCSD(T)": 4.69}], "agreement": {"margin": 0.05, "all methods": {"on_each_member's_sign": {"agree": 4, "disagree": 0}, "on_each_pair's_order": {"agree": 6, "disagree": 0}}, "PBE0-D3(BJ) against ωB97M-V": {"on_each_member's_sign": {"agree": 4, "disagree": 0}, "on_each_pair's_order": {"agree": 6, "disagree": 0}, "mean_difference": -0.0275, "mean_absolute_difference_as_percent_of_the_mean_size": 2.3, "mean_absolute_difference_in_changes_between_members_as_percent_of_their_mean_size": 9.2}, "r²SCAN-D4 against ωB97M-V": {"on_each_member's_sign": {"agree": 4, "disagree": 0}, "on_each_pair's_order": {"agree": 6, "disagree": 0}, "mean_difference": 0.015, "mean_absolute_difference_as_percent_of_the_mean_size": 3.4, "mean_absolute_difference_in_changes_between_members_as_percent_of_their_mean_size": 16.1}, "B2GP-PLYP-D3(BJ) against ωB97M-V": {"on_each_member's_sign": {"agree": 4, "disagree": 0}, "on_each_pair's_order": {"agree": 6, "disagree": 0}, "mean_difference": 0.0075, "mean_absolute_difference_as_percent_of_the_mean_size": 1.3, "mean_absolute_difference_in_changes_between_members_as_percent_of_their_mean_size": 6.1}, "CCSD(T) against ωB97M-V": {"on_each_member's_sign": {"agree": 3, "disagree": 0}, "on_each_pair's_order": {"agree": 3, "disagree": 0}, "mean_difference": -0.09, "mean_absolute_difference_as_percent_of_the_mean_size": 2.5, "mean_absolute_difference_in_changes_between_members_as_percent_of_their_mean_size": 1.6}}}]}